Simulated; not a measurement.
{"formula": "EuCd11", "space_group": "I4_1/amd", "property": "Bader charges", "method": {"name": "r²SCAN, with Bader's analysis of the density", "program": "our DFT code", "known_error": "In our tests on over 100 crystals, our DFT code's and VASP's mean charges of an element differed by 0.01 e in the median, and by about 0.3 e at most, in perchlorates, where our DFT code's match a calculation with all the electrons."}, "notes": ["Sites are numbered by element in the order of the structure's list, and are given only where an element's atoms differ by 0.05 e or more.", "A Bader charge is not an oxidation state: in a salt it's usually smaller, and in an alloy it also counts how the atoms share the space.", "Our own script averages the atoms' charges, and gives any maximum of the density on a bond between two like atoms of a non-metal or metalloid to those atoms.", "Electrons between the atoms, as in an electride, count as an atom's unless the density has a maximum there.", "The remaining notes are on the crystal's structure and ground state.", "r²SCAN puts Eu's filled 4f levels too high, which narrows the gap of a compound of divalent Eu or closes it, and its volume can be 5% too small.", "r²SCAN can choose the wrong magnetic order in a metal."], "caution": "The crystal's structure or ground state is in some doubt; see the notes after the results.", "values": {"mean_charges_e": {"Eu": 1.31, "Cd": -0.12}, "charges_of_unlike_sites_e": {"Cd1": -0.02, "Cd2": -0.12, "Cd3": -0.13}, "mean_basin_volumes_Å3": {"Eu": 24.4, "Cd": 22.7}}, "structure": {"origin_choice": 2, "cell": {"a": 11.944, "c": 7.671}, "sites": [["Eu", "4a", 0, 0.75, 0.125], ["Cd", "4b", 0, 0.25, 0.375], ["Cd", "8d", 0, 0, 0.5], ["Cd", "32i", 0.1205, 0.047, 0.1734]], "relaxed_in": "r²SCAN", "starting_structure": "a calculated one from the Materials Project"}, "ground_state": {"method": "r²SCAN", "program": "our DFT code", "energy_above_hull_meV_per_atom": 12, "magnetic_order": "ferromagnetic", "kind_of_order_is_decided_in_this_method": false}, "notes_on_the_results": {"notes": ["The remaining notes are on the crystal's structure and ground state.", "The crystal lies 12 meV per atom above another structure of this formula, one built by analogy with a form of PrCd₁₁, in space group Pm-3m.", "The magnetic order is undecided, since the lowest states are too close to rank with confidence."]}, "run_times": {"this_property": ["Our DFT code, r²SCAN single point with Bader charges (24 atoms, 180 k-points, spin-polarised): 96 s on 16 vCPUs (AMD EPYC)."]}}